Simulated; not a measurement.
{"formula": "MgTe2", "space_group": "Pa-3", "property": "point defect", "of": {"defect": "Mg vacancy"}, "method": {"name": "HSE06 supercell at one k-point, with the atoms held where r²SCAN+rVV10 left them after a search in PBEsol, and corrected for its size", "program": "VASP 6.6.1, with our DFT code for the band gap and the permittivities, and pydefect 0.10.1 for the correction", "known_error": "This sort of defect wasn't checked systematically, but donors' levels deeper than 0.1 eV were 0.3 eV from measured ones on average, and anion vacancies' 0.5 eV."}, "notes": ["Charges from +2 to −2 were calculated, in a supercell of 48 atoms whose images lie 12.2 Å apart. There, at one mean-value k-point, away from Γ, VASP relaxed 17 defect structures with PBEsol, and then, with r²SCAN+rVV10, the best at each charge that the defect held. A relaxation stops, often at its first step in the second functional, once it is predicted to gain under 4 meV more in the first or 8 meV in the second, and that gain is counted. One that runs out of steps may have up to 50 meV left. The size correction (after Kumagai and Oba) uses a static permittivity of 12.5.", "The remaining notes are on the crystal's structure and ground state.", "The gap in r²SCAN+rVV10 is typically 20 to 30% too narrow, by our tests."], "caution": "Some of these results are doubtful; see the notes after them.", "structure": {"cell": {"a": 7.044}, "sites": [["Mg", "4a", 0, 0, 0], ["Te", "8c", 0.3868, 0.3868, 0.3868]], "relaxed_in": "r²SCAN+rVV10", "starting_structure": "a measured one from the Crystallography Open Database"}, "values": {"host_band_gap_eV": 1.82, "stable_charges": [0, -1, -2], "further_charges_may_be_stable": true, "transition_levels": [{"charges": "0/-1", "above_valence_band_eV": null, "below_conduction_band_eV": null}, {"charges": "-1/-2", "above_valence_band_eV": null, "below_conduction_band_eV": null}]}, "ground_state": {"method": "r²SCAN+rVV10", "program": "our DFT code", "energy_above_hull_meV_per_atom": 0, "magnetic_order": "none"}, "notes_on_the_results": {"notes": ["VASP then ran HSE06 on four of the defect's structures and on the perfect cell, with the atoms held. Those are the states that were stable in r²SCAN or might become so, and the hybrid hasn't tested any other charge. The valence-band top is the perfect cell's highest level, moved by r²SCAN's step from its k-point to the true top, and the gap of 1.8 eV is HSE06's by our DFT code. These values leave out spin–orbit coupling, which narrows the ground state's gap by 0.07 eV.", "A carrier is widely spread in the hybrid. In so small a cell its exchange with itself and the size correction then make its level too deep, so that isn't settled. In our tests such acceptors came out 0.15 to 0.35 eV deeper than measured.", "As the Fermi level rises through the gap, the defect's charge goes from 0 to −1, then −2. (0/−1) isn't settled, and came out 0.35 eV above the valence-band top and 1.46 eV below the conduction-band bottom. (−1/−2) isn't settled, and came out 0.58 eV above the valence-band top and 1.24 eV below the conduction-band bottom. No positive state was found to be stable in the gap (though the crossing (+1/0) lies only 0.03 eV inside the valence band).", "Counting from the valence-band top, the study from r²SCAN+rVV10's energies, in the same gap, has (0/−1) at 0.25 eV; (−1/−2) at 0.48 eV.", "At a charge of 0, its 6 nearest Te (at first 2.95 Å away) move about 0.1 Å inwards. At a charge of −1, with one unpaired electron and 40% of the atoms' spin on four Te, its 6 nearest Te (at first 2.95 Å away) move about 0.05 Å inwards. At a charge of −2, its 6 nearest Te (at first 2.95 Å away) move about 0.05 Å inwards.", "At a charge of 0 and −1 a carrier has a wide orbital, which in so small a cell gains up to 0.09 eV too much by exchange with itself, so it may be bound that much less.", "The study in r²SCAN has these doubts, which the hybrid hasn't tested. Two or more of the vacancy's holes can bond the anions around it in many ways, and the search began from few of those. In our tests on cations' vacancies a wider one lowered some states by over 1 eV, and changed the stable charges of 25 of 38, mostly by adding a positive one low in the gap. So at the charges that hold that many holes the energy may be too high, and a stable charge or a level may be missing or wrong."]}, "run_times": {"this_property": ["Our DFT code, r²SCAN single point, 2 runs (12 atoms): 5 s (32 k-points) and 13 s (108 k-points) on 4 vCPUs.", "Our DFT code, r²SCAN single point with band energies, 3 runs (12 atoms): from 7 s (32 k-points, bands at 9 k-points) to 11 s (32 k-points, bands at 33 k-points) on 4 vCPUs, summing to 26 s.", "Our DFT code, HSE06 single point with band energies (12 atoms, 54 k-points, bands at 1 k-point): 61 s on 16 vCPUs (AMD EPYC).", "Our DFT code, r²SCAN DFPT Γ-point phonons, permittivity and Born charges with their ground state (12 atoms, 5×5×5 k-mesh, further k-points of its own for the field's response): 54 s on 16 vCPUs (AMD EPYC).", "pydefect, finite-size charge corrections, 20 runs: 2 to 4 s each on 4 vCPUs (AMD EPYC), summing to 49 s.", "Its runs, timed or not, include those on the perfect crystal, and the semilocal search for the defect's structures."]}}